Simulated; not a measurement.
{"formula": "YCrO3", "space_group": "Pnma", "property": "surface energy and band edges", "of": {"face": "(0 0 1)", "termination": "O, with 2 O at 1.05 Å and Y at 1.97 Å beneath it as cut"}, "method": {"name": "r²SCAN+U (U = 1 eV on Cr) on a slab, with HSE06 for the band edges that are marked so", "program": "dft", "known_error": "Magnets with a gap are untested, and on ten faces of other crystals ionisation energies were on average 0.8 eV too low in r²SCAN and 0.4 eV off in HSE06, and up to 1.7 and 1.1 too low. No slab in those tests had a U."}, "notes": ["The slab was started in the crystal's magnetic order, and no other was tried at the face.", "The band edges are the crystal's own, and leave out the face's states in the gap.", "The moments are sizes, for each element's outermost atoms, however deep those lie. Each is within a sphere whose radius is about 0.4 of its atom's shortest bond, so a change in that bond at the face changes the value by that alone.", "The cut isn't flat, but goes round some atoms.", "The cut breaks 19.2 Cr–O (1.98 to 1.99 Å) and 14.4 Y–O (2.29 to 2.48 Å) bonds per nm², for the two new faces together.", "With a U, the d or f electrons at a face may have several states, and no other was sought.", "The slab is bare and stoichiometric. A learned potential (PET-OMat) chose its cut and starting positions, from which r²SCAN+U relaxed it, with its middle held. A reconstruction may have been missed.", "The remaining notes are on the crystal's structure and ground state.", "In our tests on oxides, the gap in r²SCAN with a U missed measured ones by 0.5 eV on average, and was about as often too wide as too narrow.", "r²SCAN+U can choose the wrong magnetic order, or give one to a crystal that really has none."], "caution": "Some of these results are doubtful; see the notes after them.", "structure": {"cell": {"a": 5.532, "b": 7.548, "c": 5.246}, "sites": [["Y", "4c", 0.0671, 0.25, 0.4822], ["Cr", "4a", 0, 0, 0], ["O", "4c", 0.4638, 0.25, 0.6065], ["O", "8d", 0.1984, 0.5545, 0.6937]], "relaxed_in": "r²SCAN+U (U = 1 eV on Cr)", "starting_structure": "a calculated one from the Materials Project", "slab": {"atoms": 60, "thickness_A": 15.7, "surface_cell": {"a": 5.53, "b": 7.55, "gamma": 90.0}}}, "values": {"surface_energy_J_per_m2": 1.93, "ionisation_energy_eV": 4.87, "electron_affinity_eV": 1.88, "ionisation_energy_hse06_eV": 5.69, "electron_affinity_hse06_eV": 1.26, "gap_at_face_eV": 2.15, "empty_surface_states_below_conduction_bottom_eV": 0.84, "tensile_surface_stress_averaged_over_directions_N_per_m": 3.9, "outer_atoms_move_out_from_slab_middle_A": {"O": -1.43}, "moment_within_spheres_of_topmost_atoms_μB": {"Cr": 2.27}, "their_moment_within_spheres_in_the_crystal_μB": {"Cr": 2.38}}, "ground_state": {"method": "r²SCAN+U", "program": "dft", "energy_above_hull_meV_per_atom": 0, "magnetic_order": "antiferromagnetic"}, "notes_on_the_results": {"notes": ["Relaxing forms new Cr–O bonds of 1.96 Å in place of severed ones.", "It moves O atoms by up to 2.8 Å, so the values are of a face that has rearranged, and may no longer end as it was cut.", "Another cut of this face gives 1.82 J/m²."]}, "run_times": {"this_property": ["The learned potential PET-OMat, first guess at the structure, which DFT may not use (20 atoms): 7 s on 4 vCPUs (AMD EPYC).", "The learned potential PET-OMat, screening and relaxations of candidate slabs, 4 runs: from 99 s (at most 96 atoms, 1 face) to 6.1 min (at most 96 atoms, 11 faces) on 16 vCPUs (AMD EPYC), summing to 14 min.", "r²SCAN+U relaxation in a fixed cell, 8 runs (spin-polarised, cell with vacuum): from 53 s (40 atoms, 9 k-points, 7 steps) to 2.8 min (120 atoms, 6 k-points, 5 steps) on 16 vCPUs (AMD EPYC), summing to 12 min.", "r²SCAN+U single point, 12 runs (spin-polarised, cell with vacuum): from 27 s (40 atoms, 6 k-points) to 2.2 min (120 atoms, 6 k-points) on 16 vCPUs (AMD EPYC), summing to 11 min.", "r²SCAN+U single point, 3 runs (20 atoms, spin-polarised): from 25 s (60 k-points) to 30 s (54 k-points) on 4 vCPUs (AMD EPYC), summing to 83 s.", "r²SCAN+U single point with band energies, 4 runs (spin-polarised, cell with vacuum): from 2.0 min (60 atoms, 12 k-points, bands at 22 k-points) to 3.2 min (120 atoms, 6 k-points, bands at 17 k-points) on 16 vCPUs (AMD EPYC), summing to 10 min.", "r²SCAN+U single point with band energies (20 atoms, 32 k-points, bands at 1 k-point, spin-polarised): 22 s on 4 vCPUs (AMD EPYC).", "HSE06 single point with band energies (20 atoms, 32 k-points, bands at 2 k-points, spin-polarised): 52 s on 16 vCPUs (AMD EPYC).", "HSE06 single point (80 atoms, 4 k-points, spin-polarised, cell with vacuum): 88 min on 32 vCPUs (AMD EPYC).", "HSE06 single point, 3 runs (40 atoms, 6 k-points, spin-polarised, cell with vacuum): 18 to 40 min each on 16 vCPUs (AMD EPYC), summing to 79 min.", "Together these used 81 vCPU-hours.", "These runs were for 4 cuts of its faces together."]}}